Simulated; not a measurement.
{"formula": "Ca2CuNSe", "space_group": "P4/mmm", "property": "large polarons", "method": {"name": "r²SCAN, by Fröhlich's model and Feynman's solution of it, from the band masses, the Born charges and the vibrations at Γ", "program": "dft", "known_error": "In our tests on six simple semiconductors and halides, the electrons' coupling lay within 20% of the value that follows from measurements in five (listed by Devreese, arXiv:cond-mat/0004497) and was half of it in CuCl (whose measured phonon we took from memory), and holes, edges of d or f bands and compounds of Pb, Bi or Po weren't tested."}, "notes": ["Spin–orbit coupling is left out. Where an edge is made of the levels of Se, other than s levels, it can change that carrier's mass severalfold, and the other values change with the mass.", "Masses are in electron masses, at the polar phonons' energy from each band edge, and α is the Fröhlich coupling. The model leaves out short-range forces, which can trap a carrier whatever its α.", "The remaining notes are on the crystal's structure and ground state.", "r²SCAN puts Cu's and Ag's filled d levels too high, so such a compound's gap is typically 0.6 to 1.1 eV too narrow, and can close."], "caution": "Some of these results are doubtful; see the notes after them.", "values": {"electron_frohlich_coupling": 1.07, "electron_polaron_binding_meV": 40, "electron_polaron_mass_m_e": 0.48, "hole_frohlich_coupling": 1.64, "hole_polaron_binding_meV": 63, "hole_polaron_mass_m_e": 1.4, "mean_longitudinal_polar_phonon_meV": 38}, "structure": {"cell": {"a": 4.934, "c": 3.751}, "sites": [["Ca", "2e", 0, 0.5, 0.5], ["Cu", "1a", 0, 0, 0], ["N", "1b", 0, 0, 0.5], ["Se", "1c", 0.5, 0.5, 0]], "relaxed_in": "r²SCAN", "starting_structure": "a calculated one from the Alexandria database"}, "ground_state": {"method": "r²SCAN", "program": "dft", "energy_above_hull_meV_per_atom": 83, "magnetic_order": "none"}, "notes_on_the_results": {"notes": ["ε∞ is 7.37 and ε₀ is 18.3, and 1/ε∞ − 1/ε₀, as a mean over directions, is 0.0812. The longitudinal polar modes that screen most lie between 22 and 85 meV. One mean stands for them only roughly.", "Electrons, at Γ: the conductivity mass is 0.39, and α uses ⟨√m⟩² = 0.44. Summed over the polar modes, α is 1.07, and with a mean phonon of 37 meV the length √(ħ/2mω) is 15.1 Å. The polaron is bound by 40.4 meV, and its mass is 0.48. With the band's anisotropy, the coupling is taken to add to the polaron's mass as α = 1.23 would in a round band. By direction and band, the masses run from about 0.20 to 0.76 or more, so one mass stands for them only roughly.", "Holes, at Z: the conductivity mass is 0.98, and α uses ⟨√m⟩² = 1.1, over 2 bands. Summed over the polar modes, α is 1.64, and with a mean phonon of 37 meV the length √(ħ/2mω) is 9.8 Å. The polaron is bound by 62.8 meV, and its mass is 1.4. With the band's anisotropy, the coupling is taken to add to the polaron's mass as α = 1.81 would in a round band. The bands' mixing, which is left out, would make the polaron heavier. By direction and band, the masses run from about 0.59 to 3.1 or more, so one mass stands for them only roughly.", "With so narrow a calculated gap, ε∞ and a light band's mass can be far off, and the polarons' values with them."]}, "run_times": {"this_property": ["r²SCAN DFPT Γ-point phonons, permittivity and Born charges with their ground state (5 atoms, 250 k-points, further k-points of its own for the field's response): 24 s on 16 vCPUs (Intel Xeon).", "r²SCAN single point with band energies, 2 runs (5 atoms, 250 k-points, bands at 49 k-points): 10 s each on 4 vCPUs (Intel Xeon).", "Together these used 7.7 vCPU-minutes."]}}